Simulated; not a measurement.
{"material": "amorphous SiO₂/largely crystalline HfO₂ with an oxide layer of 50% Lu and 50% Nb", "family": "dipole layers between amorphous silica and largely crystalline hafnia", "design": {"dopant": "Nb", "codopant": "Lu", "share": 50}, "added_cations_1e14_per_cm2": {"Lu": 3.63, "Nb": 3.63}, "method": "Learned potentials made this structure. NEP89 quenched the two films, and PET-MAD relaxed them, and then, with every mass set to 25 u, melted the middle of the stack at 5000 K, held it at 3200 K for 4.5 ps, cooled it to 1400 K in 9 ps and then to 100 K, and relaxed it. r²SCAN at 500 eV (PAW, Γ point, dipole correction) then relaxed it for up to 12 steps, towards 0.12 eV/Å. Atoms tagged 0 stayed where the potentials put them, and those tagged 2 moved as one body. The undoped stacks' and crystalline oxides' values were calculated beforehand in the DFT code, with the same PAW files. A threshold shift is the vacuum step of a blank, which is the same stack with a layer of HfO₂, less this stack's.", "check_against_measurements": "This method missed its check: for six elements, differences between mean shifts were 0.32 V off, where 0.25 was allowed and predicting no change gives 0.44. That supports a large change's direction, and not its size. The other quantities are unchecked. No measured shift was compared for Lu. No measured shift was compared for Nb.", "limits": "There is no silicon channel, gate metal or fixed charge, and the layer was put at the interface by hand. The potentials have no explicit long-range electrostatics. PET-MAD's energies favour large dipoles more than r²SCAN's do, so it probably exaggerates differences between layers. The slab's free faces can set its gap. The melt's height is fixed by an assumed volume for each oxide, which the added thickness mostly repeats.", "note": "This is one small glass. Its step scatters from glass to glass by 0.6 to 1.2 V, depending on the layer, so only the mean of many is a prediction. A state's shares are as the DFT code divides it among the atoms, and another division would give other shares.", "zero_of_the_shifts": "The blank only adds HfO₂ to HfO₂, which should shift nothing, yet its vacuum step lies 0.26 ± 0.05 V from that of the stack with no layer, for an unknown cause. So the zero of these shifts is unsure by about that much, and those from the blank were mostly more negative than the measured ones.", "threshold_shift_of_all_cells_V": {"mean": 0.104, "standard_error": 0.074, "cells": 128, "mean_from_the_stack_with_no_layer": 0.369}, "r2SCAN": {"vacuum_step_hafnia_less_silica_eV": -0.475, "slab_gap_eV": 2.89, "highest_filled_state_shares": {"O": 0.95, "Si": 0.0, "Hf": 0.05, "Lu": 0.0, "Nb": 0.0}, "lowest_empty_state_shares": {"O": 0.34, "Si": 0.01, "Hf": 0.02, "Lu": 0.02, "Nb": 0.61}, "threshold_shift_V": -1.201, "largest_force_left_eV_per_angstrom": 0.337, "dopants": {"Lu": {"effective_coordination_number": 5.11, "oxygen_bond_angstrom": 2.198, "share_of_its_oxygens_on_Si": 0.25, "share_of_its_oxygens_on_Hf": 0.6}, "Nb": {"effective_coordination_number": 4.24, "oxygen_bond_angstrom": 1.888, "share_of_its_oxygens_on_Si": 0.12, "share_of_its_oxygens_on_Hf": 0.59}}, "Si_O_Si_bridges": 45, "oxygens_on_one_Si": 6, "O_O_bonds": 0}, "structure_from_the_learned_potentials": {"cell_angstrom": [10.5, 10.5, 29.0], "elements": "O O O O Si O O Si Si Si O O Si O O O O Si Si O O O O O Si Si O Si O O O O O Si Si Si O Si Si Si Si O O O O O O Si O O O O O O O O O O Si Si Si O O Si O O Si O O O Si O O O Hf O O Hf O O O Hf O O Hf O Hf Hf O O O O Hf Hf Hf O O O Hf Hf O O O O O O O Hf Hf Hf Hf O O Hf Hf O O O O Hf O O Hf Hf O Hf O Hf O O O Hf O O O O O O Hf O O O O O O Lu O O Lu O O O O Nb O Lu O O O Lu O O O Nb Nb O O Nb", "tags": "010010111110011101101110100110101000000001110010011010100001000001101110212112121222212221121112211222222211111112221111121121121212121222221211111111111111111111111111", "positions_angstrom": [[6.782, 2.084, 7.303], [9.116, 8.411, 10.616], [2.41, 1.189, 8.1], [6.141, 0.869, 5.063], [1.015, 6.007, 11.995], [6.708, 7.78, 6.331], [4.817, 7.516, 11.956], [9.134, 2.384, 10.926], [9.929, 5.055, 9.544], [6.184, 8.245, 11.464], [2.741, 3.196, 12.142], [4.824, 8.987, 5.184], [7.979, 6.825, 6.75], [5.088, 2.04, 11.821], [4.495, 6.068, 9.876], [10.208, 2.049, 12.115], [10.348, 5.186, 7.985], [2.526, 0.375, 9.514], [8.23, 7.446, 9.653], [9.706, 1.882, 7.705], [1.624, 1.131, 10.609], [7.27, 7.447, 12.384], [8.587, 5.893, 9.968], [5.014, 4.557, 7.5], [5.341, 0.663, 10.9], [10.426, 5.354, 6.369], [1.465, 5.712, 5.918], [0.797, 0.843, 11.978], [2.12, 9.351, 9.143], [2.702, 5.34, 8.195], [9.682, 3.531, 9.939], [10.083, 3.88, 5.813], [0.454, 1.148, 17.521], [9.359, 0.531, 8.54], [7.016, 2.098, 5.69], [4.957, 0.007, 5.791], [5.346, 5.989, 5.241], [6.513, 0.741, 8.16], [1.21, 9.049, 7.823], [5.143, 7.518, 5.851], [9.977, 2.309, 6.159], [6.68, 7.893, 9.958], [0.378, 9.804, 11.8], [0.627, 5.626, 10.483], [9.336, 6.486, 5.874], [7.905, 10.429, 8.178], [3.952, 0.23, 10.248], [2.366, 6.455, 7.068], [0.948, 1.643, 5.824], [5.984, 9.863, 11.657], [6.23, 1.162, 9.674], [7.331, 5.355, 6.939], [8.858, 9.287, 13.297], [8.602, 1.874, 5.35], [4.044, 3.553, 9.772], [1.222, 7.476, 7.614], [6.362, 3.542, 5.29], [3.753, 7.246, 6.714], [2.174, 0.802, 6.504], [4.166, 6.13, 11.47], [5.979, 4.816, 6.22], [10.334, 9.829, 8.099], [5.356, 10.391, 7.389], [4.13, 4.898, 8.816], [1.809, 9.721, 6.476], [2.632, 6.208, 11.948], [4.098, 3.328, 11.383], [3.577, 0.885, 5.684], [9.236, 0.982, 10.077], [4.872, 4.691, 12.04], [9.803, 8.664, 12.078], [8.545, 7.534, 8.069], [7.745, 5.621, 22.11], [3.861, 4.588, 19.753], [2.493, 6.74, 22.407], [2.574, 7.032, 20.26], [7.039, 1.05, 13.834], [9.495, 1.489, 22.408], [4.433, 0.938, 18.054], [7.742, 8.148, 21.918], [0.632, 6.459, 18.244], [4.243, 4.157, 23.507], [4.235, 2.9, 21.924], [5.993, 8.113, 23.87], [2.492, 1.492, 22.408], [8.127, 7.197, 18.001], [5.995, 6.739, 22.402], [4.242, 9.406, 23.505], [2.496, 5.306, 23.937], [7.824, 4.501, 19.16], [3.123, 6.309, 17.526], [0.74, 8.147, 21.921], [7.672, 7.99, 19.768], [4.075, 2.451, 16.493], [4.286, 6.381, 19.3], [5.996, 5.305, 23.931], [0.741, 2.898, 21.926], [1.442, 0.919, 13.453], [6.523, 4.393, 16.907], [5.994, 1.489, 22.407], [9.494, 2.862, 23.879], [2.491, 8.114, 23.876], [5.993, 0.053, 23.934], [2.494, 0.055, 23.935], [4.243, 0.374, 22.115], [7.743, 2.897, 21.923], [2.788, 2.987, 18.01], [9.265, 5.621, 18.324], [7.678, 2.625, 19.733], [0.634, 0.907, 19.51], [1.923, 4.686, 17.33], [0.024, 3.143, 15.161], [5.425, 3.243, 18.063], [0.743, 9.402, 23.506], [7.744, 9.402, 23.504], [9.494, 0.052, 23.935], [3.112, 8.081, 15.545], [0.088, 3.885, 18.007], [6.051, 6.952, 20.229], [9.594, 2.495, 16.867], [9.461, 6.897, 20.199], [7.744, 0.372, 22.117], [4.091, 2.636, 19.652], [9.877, 5.048, 14.706], [9.492, 8.11, 23.873], [0.849, 7.886, 19.722], [5.593, 5.932, 17.697], [7.745, 4.155, 23.503], [5.932, 1.793, 20.25], [9.492, 5.304, 23.933], [2.837, 1.361, 15.461], [0.744, 4.154, 23.51], [2.458, 1.453, 20.232], [5.992, 2.865, 23.875], [6.67, 10.457, 16.378], [0.744, 0.371, 22.116], [0.745, 5.619, 22.117], [2.492, 2.864, 23.88], [9.495, 6.738, 22.404], [4.235, 8.149, 21.921], [9.467, 1.77, 20.196], [4.242, 5.623, 22.116], [9.017, 6.896, 14.958], [7.176, 9.873, 19.327], [9.251, 0.687, 15.499], [6.682, 3.163, 13.293], [8.604, 4.565, 16.513], [0.91, 5.84, 15.849], [1.924, 3.007, 14.023], [6.651, 8.419, 14.891], [0.669, 4.885, 13.135], [6.1, 5.831, 15.179], [0.47, 8.766, 15.635], [7.398, 6.762, 14.166], [5.077, 8.604, 17.982], [0.987, 0.255, 15.476], [5.744, 3.171, 15.429], [7.753, 2.756, 11.598], [0.127, 7.304, 12.478], [4.986, 7.4, 16.207], [8.056, 4.833, 13.71], [2.947, 4.013, 15.685], [1.797, 8.758, 18.089], [7.829, 10.228, 14.703], [1.62, 7.68, 16.556], [7.906, 2.114, 17.801], [10.402, 9.642, 19.72], [5.878, 10.256, 18.019]]}, "structure_after_r2SCAN": {"cell_angstrom": [10.5, 10.5, 29.0], "elements": "O O O O Si O O Si Si Si O O Si O O O O Si Si O O O O O Si Si O Si O O O O O Si Si Si O Si Si Si Si O O O O O O Si O O O O O O O O O O Si Si Si O O Si O O Si O O O Si O O O Hf O O Hf O O O Hf O O Hf O Hf Hf O O O O Hf Hf Hf O O O Hf Hf O O O O O O O Hf Hf Hf Hf O O Hf Hf O O O O Hf O O Hf Hf O Hf O Hf O O O Hf O O O O O O Hf O O O O O O Lu O O Lu O O O O Nb O Lu O O O Lu O O O Nb Nb O O Nb", "tags": "010010111110011101101110100110101000000001110010011010100001000001101110212112121222212221121112211222222211111112221111121121121212121222221211111111111111111111111111", "positions_angstrom": [[6.782, 2.084, 7.303], [9.268, 8.465, 10.554], [2.41, 1.189, 8.1], [6.141, 0.869, 5.063], [1.172, 6.056, 11.924], [6.708, 7.78, 6.331], [4.938, 7.564, 11.895], [9.208, 2.387, 10.902], [9.994, 5.062, 9.557], [6.294, 8.318, 11.445], [2.863, 3.269, 12.2], [4.824, 8.987, 5.184], [7.979, 6.825, 6.75], [5.157, 2.072, 11.816], [4.596, 6.092, 9.801], [10.248, 2.049, 12.11], [10.348, 5.186, 7.985], [2.558, 0.392, 9.527], [8.327, 7.483, 9.663], [9.706, 1.882, 7.705], [1.723, 1.229, 10.621], [7.398, 7.508, 12.321], [8.678, 5.93, 10.005], [5.014, 4.557, 7.5], [5.373, 0.693, 10.905], [10.426, 5.354, 6.369], [1.465, 5.712, 5.918], [0.919, 0.926, 12.01], [2.119, 9.374, 9.145], [2.702, 5.34, 8.195], [9.781, 3.53, 9.926], [10.083, 3.88, 5.813], [0.768, 1.315, 17.352], [9.359, 0.531, 8.54], [7.016, 2.098, 5.69], [4.957, 0.007, 5.791], [5.346, 5.989, 5.241], [6.513, 0.741, 8.16], [1.21, 9.049, 7.823], [5.143, 7.518, 5.851], [9.977, 2.309, 6.159], [6.788, 7.976, 9.941], [0.57, 9.871, 11.785], [0.734, 5.608, 10.446], [9.336, 6.486, 5.874], [7.905, 10.429, 8.178], [3.992, 0.208, 10.256], [2.366, 6.455, 7.068], [0.948, 1.643, 5.824], [6.067, 9.925, 11.67], [6.228, 1.192, 9.658], [7.331, 5.355, 6.939], [9.023, 9.325, 13.206], [8.602, 1.874, 5.35], [4.057, 3.575, 9.789], [1.222, 7.476, 7.614], [6.362, 3.542, 5.29], [3.753, 7.246, 6.714], [2.174, 0.802, 6.504], [4.306, 6.182, 11.398], [5.979, 4.816, 6.22], [10.334, 9.829, 8.099], [5.356, 10.391, 7.389], [4.13, 4.898, 8.816], [1.809, 9.721, 6.476], [2.772, 6.287, 11.828], [4.193, 3.372, 11.398], [3.577, 0.885, 5.684], [9.271, 0.977, 10.074], [5.0, 4.746, 11.984], [9.984, 8.729, 12.004], [8.545, 7.534, 8.069], [8.258, 5.995, 22.003], [3.824, 4.889, 19.373], [3.006, 7.114, 22.3], [3.12, 7.485, 20.108], [7.359, 1.201, 13.798], [10.008, 1.862, 22.301], [4.851, 1.104, 18.096], [8.256, 8.521, 21.811], [1.176, 6.51, 18.342], [4.756, 4.53, 23.4], [4.748, 3.274, 21.817], [6.506, 8.487, 23.763], [3.006, 1.865, 22.301], [8.653, 7.475, 17.888], [6.508, 7.113, 22.295], [4.755, 9.78, 23.398], [3.009, 5.68, 23.83], [8.432, 4.856, 19.244], [3.584, 6.544, 17.357], [1.253, 8.52, 21.814], [8.134, 8.188, 19.662], [4.346, 2.506, 16.472], [4.728, 6.666, 19.144], [6.509, 5.679, 23.824], [1.254, 3.271, 21.819], [1.577, 1.042, 13.477], [6.868, 4.462, 16.77], [6.507, 1.863, 22.3], [10.007, 3.235, 23.772], [3.004, 8.487, 23.769], [6.506, 0.427, 23.826], [3.007, 0.429, 23.828], [4.756, 0.748, 22.008], [8.256, 3.271, 21.816], [2.992, 2.878, 18.056], [9.748, 5.855, 18.166], [8.22, 2.981, 19.698], [1.246, 1.454, 19.323], [2.416, 4.805, 17.615], [0.181, 3.231, 15.045], [5.577, 3.526, 17.925], [1.256, 9.776, 23.398], [8.257, 9.775, 23.397], [10.007, 0.426, 23.828], [3.485, 7.978, 15.178], [0.481, 3.962, 17.964], [6.501, 7.173, 20.124], [9.922, 2.663, 16.787], [9.987, 7.337, 20.102], [8.257, 0.746, 22.01], [4.528, 2.941, 19.6], [10.141, 5.185, 14.672], [10.006, 8.484, 23.766], [1.367, 8.23, 19.557], [6.084, 6.068, 17.641], [8.258, 4.529, 23.396], [6.43, 2.221, 20.149], [10.006, 5.678, 23.826], [3.115, 1.415, 15.43], [1.257, 4.528, 23.403], [3.032, 1.73, 20.23], [6.505, 3.238, 23.768], [6.912, 10.585, 16.305], [1.257, 0.744, 22.008], [1.259, 5.993, 22.01], [3.005, 3.238, 23.773], [10.008, 7.112, 22.296], [4.748, 8.523, 21.814], [9.964, 2.064, 20.062], [4.756, 5.997, 22.009], [9.315, 7.028, 14.837], [7.572, 10.055, 19.199], [9.531, 0.662, 15.479], [6.872, 3.3, 13.246], [8.965, 4.791, 16.47], [1.157, 5.848, 15.937], [2.155, 3.078, 14.126], [6.941, 8.495, 14.867], [0.93, 4.985, 13.124], [6.379, 5.891, 15.079], [0.872, 8.7, 15.259], [7.673, 6.867, 14.092], [5.355, 8.687, 17.94], [1.283, 0.198, 15.502], [6.004, 3.228, 15.357], [7.813, 2.814, 11.502], [0.287, 7.354, 12.375], [5.294, 7.463, 16.118], [8.33, 4.914, 13.661], [3.22, 4.089, 15.83], [2.063, 8.901, 17.659], [8.095, 10.326, 14.642], [2.013, 7.657, 16.247], [8.126, 2.611, 17.667], [11.299, 10.13, 19.57], [6.196, 10.341, 17.965]]}, "run_times": ["melt and quench of 2 cells with the learned potential PET-MAD, 64 runs (168 atoms): 2,389 to 7,216 s each on 4 vCPUs (AMD EPYC, Intel Xeon).", "r²SCAN relaxation, 128 runs (168 atoms): 129 to 948 s each on 16 vCPUs (AMD EPYC, Intel Xeon).", "HSE06 single point, 4 runs (168 atoms): 418 to 875 s each on 16 vCPUs (AMD EPYC, Intel Xeon)."]}